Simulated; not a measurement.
{"material": "amorphous SiO₂/largely crystalline HfO₂ with an oxide layer of 75% Be and 25% Ta", "family": "dipole layers between amorphous silica and largely crystalline hafnia", "design": {"dopant": "Be", "codopant": "Ta", "share": 25}, "added_cations_1e14_per_cm2": {"Be": 5.44, "Ta": 1.81}, "method": "Learned potentials made this structure. NEP89 quenched the two films, and PET-MAD relaxed them, and then, with every mass set to 25 u, melted the middle of the stack at 5000 K, held it at 3200 K for 4.5 ps, cooled it to 1400 K in 9 ps and then to 100 K, and relaxed it. r²SCAN at 500 eV (PAW, Γ point, dipole correction) then relaxed it for up to 12 steps, towards 0.12 eV/Å. Atoms tagged 0 stayed where the potentials put them, and those tagged 2 moved as one body. The undoped stacks' and crystalline oxides' values were calculated beforehand in the DFT code, with the same PAW files. A threshold shift is the vacuum step of a blank, which is the same stack with a layer of HfO₂, less this stack's.", "check_against_measurements": "This method missed its check: for six elements, differences between mean shifts were 0.32 V off, where 0.25 was allowed and predicting no change gives 0.44. That supports a large change's direction, and not its size. The other quantities are unchecked. No measured shift was compared for Be.", "limits": "There is no silicon channel, gate metal or fixed charge, and the layer was put at the interface by hand. The potentials have no explicit long-range electrostatics. PET-MAD's energies favour large dipoles more than r²SCAN's do, so it probably exaggerates differences between layers. The slab's free faces can set its gap. The melt's height is fixed by an assumed volume for each oxide, which the added thickness mostly repeats.", "note": "This is one small glass. Its step scatters from glass to glass by 0.6 to 1.2 V, depending on the layer, so only the mean of many is a prediction. A state's shares are as the DFT code divides it among the atoms, and another division would give other shares.", "zero_of_the_shifts": "The blank only adds HfO₂ to HfO₂, which should shift nothing, yet its vacuum step lies 0.26 ± 0.05 V from that of the stack with no layer, for an unknown cause. So the zero of these shifts is unsure by about that much, and those from the blank were mostly more negative than the measured ones.", "threshold_shift_of_all_cells_V": {"mean": 0.172, "standard_error": 0.075, "cells": 128, "mean_from_the_stack_with_no_layer": 0.437}, "r2SCAN": {"vacuum_step_hafnia_less_silica_eV": -1.162, "slab_gap_eV": 3.499, "highest_filled_state_shares": {"Si": 0.0, "O": 0.94, "Hf": 0.04, "Be": 0.02, "Ta": 0.0}, "lowest_empty_state_shares": {"Si": 0.0, "O": 0.31, "Hf": 0.06, "Be": 0.02, "Ta": 0.61}, "threshold_shift_V": -1.24, "largest_force_left_eV_per_angstrom": 0.053, "dopants": {"Be": {"effective_coordination_number": 3.54, "oxygen_bond_angstrom": 1.617, "share_of_its_oxygens_on_Si": 0.16, "share_of_its_oxygens_on_Hf": 1.0}, "Ta": {"effective_coordination_number": 5.21, "oxygen_bond_angstrom": 1.954, "share_of_its_oxygens_on_Si": 0.36, "share_of_its_oxygens_on_Hf": 0.82}}, "Si_O_Si_bridges": 41, "oxygens_on_one_Si": 14, "O_O_bonds": 0}, "structure_from_the_learned_potentials": {"cell_angstrom": [10.5, 10.5, 28.0], "elements": "Si O O O O O Si Si Si O O Si O O O O Si O Si O O Si Si O O O Si O O Si O O Si Si O Si O Si O O Si Si Si O O O O O Si O O O O O O O O O Si O O O Si O Si O Si O O O Si O Hf Hf Hf O O O O O O O O O O O O Hf Hf Hf O O Hf Hf Hf O Hf Hf O Hf Hf O O O O O Hf O O O Hf Hf O Hf O O O Hf O Hf O O O O O O O O Hf O O O O O O Hf Hf Hf O Hf O O O O Be O Ta Be O O O O Be O O O Be Be O O O Be Ta", "tags": "1110001011101001010110000001010001111000110010010101001010110110100101012222112221122111111211222121212111221111211122122111122222122121222111221111111111111111111", "positions_angstrom": [[9.615, 6.556, 10.883], [9.058, 5.475, 9.802], [4.098, 0.23, 9.487], [1.648, 9.165, 5.569], [3.771, 7.743, 5.191], [7.476, 1.032, 5.832], [6.132, 1.045, 14.065], [8.667, 5.42, 8.246], [4.201, 5.434, 12.88], [4.502, 1.322, 13.832], [1.705, 1.152, 12.737], [5.131, 8.196, 5.978], [10.039, 9.927, 12.587], [7.151, 5.95, 8.126], [3.136, 3.356, 7.135], [5.576, 5.885, 12.043], [9.757, 3.975, 6.223], [8.251, 6.787, 11.802], [4.71, 3.02, 7.107], [6.28, 0.2, 15.413], [1.879, 4.374, 9.351], [0.182, 9.459, 6.185], [2.316, 7.725, 5.888], [6.136, 0.165, 7.855], [9.752, 8.157, 5.848], [8.655, 4.036, 7.412], [6.038, 0.501, 6.295], [3.299, 9.714, 11.821], [9.465, 2.635, 5.418], [1.659, 4.702, 10.964], [4.958, 1.707, 6.169], [1.26, 6.576, 5.468], [10.224, 6.617, 6.033], [4.115, 9.391, 10.454], [4.702, 4.292, 14.0], [5.414, 1.125, 9.034], [7.464, 5.595, 13.894], [5.891, 5.716, 7.137], [1.317, 1.88, 8.436], [0.708, 3.971, 6.94], [6.748, 10.373, 11.231], [1.065, 2.626, 13.012], [0.189, 0.71, 8.595], [9.818, 6.382, 7.605], [6.732, 0.279, 12.786], [0.458, 9.828, 7.761], [9.933, 0.17, 5.47], [6.379, 1.179, 10.332], [9.016, 1.282, 6.186], [1.056, 3.341, 11.567], [6.062, 6.858, 5.963], [0.001, 0.244, 10.127], [9.345, 1.273, 7.806], [4.539, 5.926, 8.028], [3.625, 7.97, 9.798], [2.402, 7.455, 7.498], [10.066, 8.094, 10.556], [9.585, 5.311, 5.295], [9.735, 9.621, 11.027], [3.068, 5.063, 11.758], [4.741, 8.423, 7.549], [3.8, 6.738, 13.796], [10.32, 9.506, 14.131], [5.104, 2.772, 8.651], [6.921, 6.531, 12.696], [5.697, 9.625, 5.472], [1.774, 3.389, 8.005], [0.552, 5.878, 11.308], [5.662, 4.224, 6.537], [2.055, 3.413, 14.039], [3.788, 7.325, 8.305], [8.162, 9.813, 10.786], [4.411, 4.506, 22.369], [7.911, 9.758, 22.387], [6.161, 1.841, 21.272], [7.911, 0.726, 20.994], [4.129, 1.177, 17.365], [6.148, 2.264, 19.006], [6.163, 8.464, 22.756], [4.412, 3.253, 20.784], [7.915, 8.508, 20.801], [6.078, 9.869, 18.565], [10.071, 2.567, 13.611], [6.159, 5.653, 22.801], [6.158, 0.407, 22.808], [1.174, 8.419, 16.887], [9.491, 9.934, 18.747], [3.461, 2.734, 15.272], [4.397, 8.435, 18.608], [7.818, 7.355, 15.407], [6.211, 7.26, 19.02], [4.411, 0.725, 20.987], [1.122, 3.108, 18.527], [9.061, 2.126, 15.26], [4.411, 9.76, 22.384], [0.911, 0.727, 20.987], [0.911, 4.507, 22.374], [7.944, 8.733, 18.716], [4.413, 8.505, 20.8], [6.524, 4.312, 15.194], [7.91, 4.506, 22.372], [2.622, 4.432, 19.121], [2.661, 0.41, 22.805], [7.09, 2.374, 14.308], [3.938, 7.795, 16.785], [1.349, 5.902, 15.496], [2.663, 7.096, 21.281], [9.658, 3.214, 22.747], [4.936, 5.098, 18.409], [9.757, 2.373, 19.15], [7.993, 3.135, 18.689], [0.858, 9.299, 18.603], [9.664, 8.466, 22.757], [6.081, 0.865, 17.282], [0.002, 4.895, 18.035], [7.898, 1.886, 17.04], [7.912, 5.981, 20.989], [9.66, 1.844, 21.276], [2.642, 3.33, 16.949], [9.663, 7.097, 21.282], [2.663, 5.654, 22.802], [2.884, 9.765, 18.852], [2.381, 0.942, 15.245], [9.39, 7.243, 19.069], [2.685, 1.925, 19.214], [2.662, 3.214, 22.739], [0.906, 3.254, 20.79], [9.662, 0.409, 22.809], [2.661, 1.843, 21.27], [7.911, 3.254, 20.787], [5.308, 3.156, 16.382], [9.661, 5.654, 22.802], [0.913, 5.979, 20.988], [2.989, 7.07, 19.194], [0.912, 8.504, 20.8], [2.432, 7.686, 15.557], [0.911, 9.761, 22.383], [6.162, 7.096, 21.28], [6.16, 3.212, 22.741], [4.213, 3.226, 18.427], [3.966, 9.081, 14.461], [10.226, 0.286, 15.214], [4.412, 5.979, 20.983], [2.661, 8.466, 22.754], [3.569, 5.638, 19.046], [7.598, 8.631, 16.774], [10.414, 4.897, 16.156], [4.831, 7.927, 13.932], [9.251, 6.366, 16.509], [8.64, 4.102, 15.552], [6.395, 7.8, 13.664], [6.481, 5.96, 16.34], [1.068, 0.743, 16.094], [7.798, 5.054, 18.352], [0.146, 2.891, 16.397], [1.247, 0.68, 17.623], [2.82, 0.686, 18.175], [6.3, 5.867, 18.047], [5.664, 9.2, 10.936], [9.357, 8.291, 14.485], [1.449, 9.113, 14.163], [9.147, 5.98, 18.192], [2.928, 10.441, 13.574]]}, "structure_after_r2SCAN": {"cell_angstrom": [10.5, 10.5, 28.0], "elements": "Si O O O O O Si Si Si O O Si O O O O Si O Si O O Si Si O O O Si O O Si O O Si Si O Si O Si O O Si Si Si O O O O O Si O O O O O O O O O Si O O O Si O Si O Si O O O Si O Hf Hf Hf O O O O O O O O O O O O Hf Hf Hf O O Hf Hf Hf O Hf Hf O Hf Hf O O O O O Hf O O O Hf Hf O Hf O O O Hf O Hf O O O O O O O O Hf O O O O O O Hf Hf Hf O Hf O O O O Be O Ta Be O O O O Be O O O Be Be O O O Be Ta", "tags": "1110001011101001010110000001010001111000110010010101001010110110100101012222112221122111111211222121212111221111211122122111122222122121222111221111111111111111111", "positions_angstrom": [[9.71, 6.43, 10.858], [9.128, 5.368, 9.774], [4.115, 0.231, 9.505], [1.648, 9.165, 5.569], [3.771, 7.743, 5.191], [7.476, 1.032, 5.832], [6.252, 0.645, 13.894], [8.667, 5.42, 8.246], [4.33, 5.172, 12.751], [4.642, 0.988, 13.767], [1.926, 0.857, 12.54], [5.131, 8.196, 5.978], [10.106, 9.665, 12.502], [7.151, 5.95, 8.126], [3.136, 3.356, 7.135], [5.674, 5.642, 11.885], [9.757, 3.975, 6.223], [8.336, 6.681, 11.74], [4.71, 3.02, 7.107], [6.534, -0.225, 15.202], [1.896, 4.367, 9.322], [0.182, 9.459, 6.185], [2.316, 7.725, 5.888], [6.136, 0.165, 7.855], [9.752, 8.157, 5.848], [8.655, 4.036, 7.412], [6.038, 0.501, 6.295], [3.589, 9.494, 11.823], [9.465, 2.635, 5.418], [1.703, 4.542, 10.947], [4.958, 1.707, 6.169], [1.26, 6.576, 5.468], [10.224, 6.617, 6.033], [4.226, 9.32, 10.363], [4.822, 3.977, 13.802], [5.428, 1.125, 9.038], [7.595, 5.193, 13.654], [5.891, 5.716, 7.137], [1.317, 1.88, 8.436], [0.708, 3.971, 6.94], [6.864, 10.199, 11.007], [1.176, 2.272, 12.82], [0.189, 0.71, 8.595], [9.818, 6.382, 7.605], [6.785, -0.127, 12.598], [0.458, 9.828, 7.761], [9.933, 0.17, 5.47], [6.456, 1.11, 10.292], [9.016, 1.282, 6.186], [1.152, 3.121, 11.444], [6.062, 6.858, 5.963], [0.096, 0.176, 10.116], [9.345, 1.273, 7.806], [4.539, 5.926, 8.028], [3.592, 7.936, 9.781], [2.402, 7.455, 7.498], [10.189, 7.942, 10.465], [9.585, 5.311, 5.295], [9.845, 9.472, 10.922], [3.134, 4.857, 11.694], [4.741, 8.423, 7.549], [3.954, 6.446, 13.704], [10.467, 9.124, 13.993], [5.104, 2.772, 8.651], [7.017, 6.25, 12.576], [5.697, 9.625, 5.472], [1.774, 3.389, 8.005], [0.591, 5.693, 11.356], [5.662, 4.224, 6.537], [2.049, 3.11, 13.93], [3.788, 7.325, 8.305], [8.299, 9.701, 10.567], [4.654, 3.965, 22.153], [8.154, 9.218, 22.171], [6.404, 1.301, 21.056], [8.154, 0.186, 20.778], [4.374, 0.726, 17.129], [6.378, 1.747, 18.785], [6.405, 7.923, 22.54], [4.655, 2.712, 20.568], [8.157, 7.967, 20.586], [6.314, 9.326, 18.342], [10.163, 2.069, 13.334], [6.402, 5.112, 22.585], [6.4, -0.134, 22.592], [1.345, 7.974, 16.737], [9.713, 9.433, 18.607], [3.596, 2.445, 15.053], [4.629, 7.908, 18.398], [8.1, 6.868, 15.232], [6.459, 6.738, 18.804], [4.654, 0.185, 20.771], [1.356, 2.57, 18.381], [9.145, 1.615, 14.969], [4.653, 9.219, 22.168], [1.153, 0.186, 20.772], [1.154, 3.966, 22.158], [8.212, 8.184, 18.518], [4.656, 7.965, 20.584], [6.703, 3.895, 14.975], [8.152, 3.965, 22.156], [2.869, 3.92, 18.959], [2.904, -0.131, 22.589], [7.202, 1.98, 14.064], [4.146, 7.27, 16.572], [1.571, 5.467, 15.326], [2.905, 6.555, 21.065], [9.9, 2.673, 22.531], [5.174, 4.605, 18.211], [9.978, 1.842, 18.942], [8.23, 2.628, 18.473], [1.101, 8.897, 18.421], [9.907, 7.925, 22.541], [6.299, 0.343, 17.105], [0.213, 4.285, 17.761], [8.056, 1.457, 16.797], [8.154, 5.44, 20.773], [9.903, 1.304, 21.06], [2.785, 2.888, 16.773], [9.905, 6.556, 21.066], [2.906, 5.114, 22.586], [3.157, 9.287, 18.593], [2.46, 0.68, 15.093], [9.609, 6.673, 18.833], [2.963, 1.41, 19.011], [2.905, 2.674, 22.524], [1.149, 2.713, 20.574], [9.905, -0.132, 22.593], [2.904, 1.302, 21.054], [8.153, 2.713, 20.571], [5.432, 2.804, 16.14], [9.904, 5.114, 22.586], [1.155, 5.438, 20.772], [3.23, 6.55, 18.985], [1.154, 7.964, 20.584], [2.594, 7.264, 15.4], [1.154, 9.22, 22.167], [6.404, 6.556, 21.064], [6.402, 2.671, 22.525], [4.448, 2.742, 18.218], [4.104, 8.78, 14.431], [10.327, -0.141, 15.085], [4.655, 5.438, 20.767], [2.904, 7.926, 22.538], [3.8, 5.126, 18.834], [7.896, 8.166, 16.567], [10.69, 4.32, 15.878], [4.989, 7.62, 13.947], [9.532, 5.812, 16.26], [8.881, 3.618, 15.264], [6.524, 7.44, 13.633], [6.729, 5.5, 16.158], [1.104, 0.685, 15.984], [8.036, 4.533, 18.117], [0.332, 2.238, 16.1], [1.463, 0.286, 17.472], [3.075, 0.214, 17.936], [6.541, 5.363, 17.842], [5.818, 9.052, 10.552], [9.588, 7.83, 14.277], [1.592, 8.752, 13.991], [9.401, 5.43, 17.915], [3.035, 10.117, 13.542]]}, "run_times": ["melt and quench of 2 cells with the learned potential PET-MAD, 64 runs (163 atoms): 3,108 to 7,064 s each on 4 vCPUs (AMD EPYC).", "r²SCAN relaxation, 128 runs (163 atoms): 104 to 1,560 s each on 16 vCPUs (AMD EPYC, Intel Xeon).", "HSE06 single point, 4 runs (163 atoms): 369 to 661 s each on 16 vCPUs (AMD EPYC, Intel Xeon)."]}